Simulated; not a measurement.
{"formula": "Sm2MoO6", "space_group": "C2/c", "property": "band gap under pressure", "method": {"name": "r²SCAN, from cells of slightly less and more volume with the shape and atoms relaxed, at 0 K", "program": "our DFT code", "known_error": "In our tests of r²SCAN on nine mostly stiff crystals without moments, the gap's dE/d ln V was on average 1.0 eV from the measured one and its dE/dP 7 meV per GPa, though a soft crystal's error per GPa can be many times that; none of those tests used our PAW files with 4f in the core."}, "notes": ["With 4f held in the core, the band edges are those of the other electrons, and the real crystal may have a 4f level between them.", "The remaining notes are on the crystal's structure and ground state.", "Sm is calculated as trivalent, with its 4f electrons held in the core, so their moment and levels are left out. Its PAW file is pslibrary's, regenerated with an added f projector that was set by agreement with VASP.", "Sm's empty 4f level may really lie below the conduction band, and narrow the gap.", "The gap in r²SCAN is usually too narrow, unless a real 4f level lies inside it."], "values": {"gap_slope_with_pressure_meV_per_GPa": -27.7, "gap_slope_with_log_volume_eV": 3.26, "least_direct_gap_slope_with_log_volume_eV": 2.28, "hydrostatic_bulk_modulus_GPa": 118}, "structure": {"cell": {"a": 16.617, "b": 11.277, "c": 5.465, "beta": 108.17}, "sites": [["Sm", "4e", 0, 0.1098, 0.25], ["Sm", "4e", 0, 0.6336, 0.25], ["Sm", "8f", 0.1703, 0.1167, 0.8813], ["Mo", "8f", 0.1537, 0.3577, 0.4392], ["O", "8f", 0.0742, 0.2379, 0.5849], ["O", "8f", 0.0808, 0.4659, 0.4824], ["O", "8f", 0.0923, 0.017, 0.0795], ["O", "8f", 0.1063, 0.2796, 0.1388], ["O", "8f", 0.2276, 0.2981, 0.7337], ["O", "8f", 0.2325, 0.4457, 0.3618]], "relaxed_in": "r²SCAN", "starting_structure": "a calculated one from the Materials Project"}, "ground_state": {"method": "r²SCAN", "program": "our DFT code", "energy_above_hull_meV_per_atom": 0, "band_gap_eV": 2.43, "magnetic_order_without_4f_moments": "none"}, "notes_on_the_results": {"notes": ["With 2% less and more volume (steps of 0.02 in ln V), and the shape and atoms relaxed, the pressure changes by +2.48 and −2.23 GPa, which is a bulk modulus of 118 GPa. Each 1% of volume changes a by 0.39%, b by 0.36% and c by 0.31%, and the angles too.", "The r²SCAN gap changes by −64 meV when squeezed and by +67 meV when stretched, so dE/d ln V is 3.26 eV and dE/dP is −27.7 meV per GPa.", "The least direct gap changes by −44 meV when squeezed and by +47 meV when stretched, so its dE/d ln V is 2.28 eV and its dE/dP is −19.4 meV per GPa."]}, "run_times": {"this_property": ["Our DFT code, r²SCAN relaxation in a fixed cell, 7 runs (36 atoms, 105 k-points): from 47 s (4 steps) to 2.2 min (6 steps) on 16 vCPUs (Intel Xeon), summing to 9.3 min.", "Our DFT code, r²SCAN single point with band energies, 3 runs (36 atoms, 24 k-points, bands at 51 k-points): 10 to 17 s each on 16 vCPUs, summing to 38 s.", "Together these used 2.7 vCPU-hours."]}}